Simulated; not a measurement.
{"formula": "Sr3Ni7B2", "space_group": "R-3m", "property": "electric field gradients and quadrupole couplings", "method": {"name": "r²SCAN", "program": "our DFT code", "known_error": "In our tests on 74 crystals, 83 quadrupole couplings of various elements lay typically 10% from the measured ones, and within 25% four times in five, though small ones can be far off."}, "notes": ["The gradients are for atoms at rest. Vzz is the tensor's principal value of largest size. A coupling is the size of eQVzz/h, for the isotope's tabulated quadrupole moment Q (Stone, IAEA, INDC(NDS)-0833, 2021). A site's number counts its element's sites in the structure's order."], "caution": "Some of these results are doubtful; see the notes after them.", "values": {"sites": {"Sr1": {"Vzz_1e21_V_per_m2": 17.1, "asymmetry": 0.0, "isotope": "87Sr", "quadrupole_coupling_size_MHz": 126, "highest_NQR_line_MHz": 21.0}, "Sr2": {"Vzz_1e21_V_per_m2": -2.07, "asymmetry": 0.0, "isotope": "87Sr", "quadrupole_coupling_size_MHz": 15.3, "highest_NQR_line_MHz": 2.54}, "Ni1": {"Vzz_1e21_V_per_m2": -2.78, "asymmetry": 0.0, "isotope": "61Ni", "quadrupole_coupling_size_MHz": 10.9, "highest_NQR_line_MHz": 5.45}, "Ni2": {"Vzz_1e21_V_per_m2": 2.25, "asymmetry": 0.22, "isotope": "61Ni", "quadrupole_coupling_size_MHz": 8.8, "highest_NQR_line_MHz": 4.44}, "B": {"Vzz_1e21_V_per_m2": -0.25, "asymmetry": 0.0, "Vzz_axis": "along c", "isotope": "11B", "quadrupole_coupling_size_MHz": 0.247, "highest_NQR_line_MHz": 0.124}}}, "structure": {"cell": {"a": 5.268, "c": 21.588}, "sites": [["Sr", "3a", 0, 0, 0], ["Sr", "6c", 0, 0, 0.1458], ["Ni", "3b", 0, 0, 0.5], ["Ni", "18h", 0.1596, 0.8404, 0.3954], ["B", "6c", 0, 0, 0.3288]], "relaxed_in": "r²SCAN", "starting_structure": "a calculated one, made by putting other elements into a structure from the Materials Project or the Crystallography Open Database and relaxing it with the learned potential PET-OMat"}, "ground_state": {"method": "r²SCAN", "program": "our DFT code", "energy_above_hull_meV_per_atom": 51, "magnetic_order": "none"}, "notes_on_the_results": {"notes": ["By Löwdin's projections, B's p orbital along the axis of Vzz holds 0.98 electrons, and the two across it 0.91 each on average. These counts move charge from anions to cations, so they compare only between sites with like neighbours, and to about 0.03 electron. In our tests an imbalance of under 0.2 electron followed the gradient poorly.", "The gradient at Ni1 and Ni2 is less sure than the known error says. In our repeats of gradients over 0.3 × 10²¹ V/m² that passed our other checks, our DFT code's and VASP's sizes differed by over a quarter at 17 of 48 sites of Ni and 12 of 44 of Ir, against 4% of all others.", "At Sr1, Sr2, Ni1 and Ni2, a coarser mesh of k-points may change the gradient by up to a quarter, or by 0.04 × 10²¹ V/m² where it is small."]}, "run_times": {"this_property": ["Our DFT code, r²SCAN single point with electric field gradients (12 atoms, 1,323 k-points): 15 s on 16 vCPUs (AMD EPYC).", "Our DFT code, r²SCAN single point with electric field gradients (12 atoms, 675 k-points): 24 s on 4 vCPUs (AMD EPYC).", "Our DFT code, r²SCAN single point (12 atoms, 675 k-points): 34 s on 4 vCPUs (AMD EPYC).", "Together these used 7.9 vCPU-minutes."]}}